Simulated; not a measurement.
{"formula": "Ba3Sr2Au4Zn2", "space_group": "P-3m1", "property": "Mössbauer parameters", "of": {"nucleus": "197Au"}, "method": {"name": "r²SCAN+rVV10", "program": "dft", "known_error": "Those of linear gold(I) were 11 to 38% too small, and those of square-planar gold(III) up to 1.9 mm/s off, most of all where the measured one is near zero."}, "notes": ["Spin–orbit coupling is left out, which can move the gradients at and beside Au. In our tests it moved some heavy elements' by next to nothing, and Bi's in Bi₂Se₃ by over half.", "The line was fitted to shifts from −1.47 to +2.45 mm/s, so one outside that range may be further off."], "caution": "Some of these results are doubtful; see the notes after them.", "values": {"sites": {"Au1": {"isomer_shift_mm_per_s": null, "quadrupole_splitting_mm_per_s": 2.82, "Vzz_1e21_V_per_m2": 26.6, "asymmetry": 0, "Vzz_axis": "along c"}, "Au2": {"isomer_shift_mm_per_s": null, "quadrupole_splitting_mm_per_s": -0.04, "Vzz_1e21_V_per_m2": -0.41, "asymmetry": 0, "Vzz_axis": "along c"}}}, "structure": {"cell": {"a": 4.589, "c": 19.632}, "sites": [["Ba", "1a", 0, 0, 0], ["Ba", "2c", 0, 0, 0.2289], ["Sr", "2d", "1/3", "2/3", 0.4125], ["Au", "2d", "1/3", "2/3", 0.1154], ["Au", "2d", "1/3", "2/3", 0.6699], ["Zn", "2d", "1/3", "2/3", 0.8851]], "relaxed_in": "r²SCAN+rVV10", "starting_structure": "a calculated one from the Alexandria database"}, "ground_state": {"method": "r²SCAN+rVV10", "program": "dft", "energy_above_hull_meV_per_atom": 61, "magnetic_order": "none"}, "notes_on_the_results": {"notes": ["The parameters are for atoms at rest. Velocities are for the γ ray of 77.3 keV. The splitting has the sign of eQVzz, for the ground level's tabulated quadrupole moment Q of +547 mb (Stone, IAEA, INDC(NDS)-0833, 2021). A site's number counts its element's sites in the structure's order.", "At Au1 the isomer shift comes out as +6.00 mm/s.", "At Au2 the isomer shift comes out as +8.75 mm/s.", "At Au2, a coarser mesh of k-points changes the quadrupole splitting by 0.01 mm/s.", "By Löwdin's projections in the DFT code, Au1's d orbitals hold 9.73 electrons, and dxy + dx²−y² − (dxz + dyz)/2 − dz² is 0.00, with z along the axis of Vzz; Au2's d orbitals hold 9.71 electrons, and dxy + dx²−y² − (dxz + dyz)/2 − dz² is 0.00, with z along the axis of Vzz. These counts move charge from anions to cations, so they compare only between sites with like neighbours, and to about 0.03 electron. A positive imbalance makes Vzz more positive, but uneven p orbitals, which aren't counted, often outweigh it.", "The isomer shift is against a source in Pt, from the density at the nucleus by a straight line that is fitted to the measured shifts of 12 sites. It misses those by nearly a fifth of their range, so the shift isn't given as a value."]}, "run_times": {"this_property": ["r²SCAN+rVV10 single point with electric field gradients (11 atoms, 784 k-points): 4.3 min on 4 vCPUs (Intel Xeon).", "r²SCAN+rVV10 single point with electric field gradients on a coarser k-mesh as a check (11 atoms, 288 k-points): 38 s on 4 vCPUs (Intel Xeon).", "r²SCAN+rVV10 single point (11 atoms, 288 k-points): 23 s on 16 vCPUs (Intel Xeon).", "Together these used 26 vCPU-minutes."]}}